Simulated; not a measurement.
{"formula": "Sc2Mg3Fe2", "space_group": "Cmmm", "property": "magnetic ground state among collinear orders", "method": {"name": "r²SCAN", "program": "dft", "known_error": "On metals of V to Ni other than oxides and halides in our tests, it told rightly whether a magnet has a net moment or is an antiferromagnet in 82 of 96, made strong magnets' net moments 14% too large on average, and gave moments to 13 of 22 that have no magnetic order. Its competing phases and elements may have used any of our builds. Put on one zero, their energies agreed within 0.13 meV per atom in nine of ten, but about one magnetic run in fifty ended in another state."}, "notes": ["The moments are spins alone, and a site's is that within a sphere whose radius is about 0.4 of its atom's shortest bond.", "r²SCAN puts the magnetic metals Cr, Fe and Co too low in energy beside many of their compounds, so one that has been made can seem unstable, most of all where that element is among its competing phases.", "Plain r²SCAN's moments in the antiferromagnetic metals that we tested were about right where the measured ones are large, but 1 to 2 μB too high where those are about 2 μB or less. Plain r²SCAN also gives moments, small or large, to many metals that have no magnetic order."], "caution": "Some of these results are doubtful; see the notes after them.", "structure": {"cell": {"a": 3.833, "b": 21.285, "c": 3.413}, "sites": [["Sc", "4i", 0, 0.1758, 0], ["Mg", "2a", 0, 0, 0], ["Mg", "4j", 0, 0.4164, 0.5], ["Fe", "4j", 0, 0.282, 0.5]], "relaxed_in": "r²SCAN", "starting_structure": "a guess, made by putting other elements into a structure that a learned potential had relaxed, and scaling its cell"}, "values": {"magnetic_order": "antiferromagnetic", "kind_of_order_is_decided_in_this_method": true, "net_moment_μB_per_formula_unit": 0.0, "site_moments_μB": {"Sc": [0.33, -0.33], "Fe": [2.45, -2.45]}, "list_of_orders": [{"order": "the ground state's order (spins opposed in none of the Fe–Fe pairs at 2.35 Å, none at 3.41 Å and all at 9.28 Å)", "energy_meV_per_magnetic_atom": -11.3}, {"order": "parallel spins", "energy_meV_per_magnetic_atom": 0}, {"order": "spins opposed in none of the Fe–Fe pairs at 2.35 Å, all at 3.41 Å and all at 9.28 Å", "energy_meV_per_magnetic_atom": 174}, {"order": "spins opposed in none of the Fe–Fe pairs at 2.35 Å, all at 3.41 Å and none at 9.28 Å", "energy_meV_per_magnetic_atom": 178}, {"order": "spins opposed in all of the Fe–Fe pairs at 2.35 Å, none at 3.41 Å and all at 9.28 Å", "energy_meV_per_magnetic_atom": 334}]}, "ground_state": {"method": "r²SCAN", "program": "dft", "energy_above_hull_meV_per_atom": 82}, "notes_on_the_results": {"notes": ["By their coarse meshes of k-points, the list's energies can be several meV off.", "Spins are parallel out to 9.03 Å, and opposed in all of the Fe–Fe pairs at 9.28 Å and in none at 9.68 Å. The spins form (010) layers 1.4 to 9.3 Å apart, two up and two down.", "This is the lowest state found from 14 collinear starts. The list's distances and energies, per Fe, are from rougher runs with fewer k-points, on the structure relaxed from parallel spins. With the full k-points, and relaxed only where that promised a gain, this state lies 16.5 meV per Fe below parallel spins. Relaxing this order promised next to no gain, so its structure is the one to which the parallel start relaxed. The list leaves out further states, from +220 up."]}}